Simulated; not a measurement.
{"series": "Responses to fields and strains: AlN with 16 X on cation sites, in a cell of 48 formula units, stress-free", "what_changes": "the element X", "about": "These values are gathered from the members' own records, and the series may have further members that aren't given here. A pair of members is compared in the methods that have both. The methods disagree on it if two put it in opposite orders, each by more than any stated margin, and it's otherwise too close to tell if one is within that margin. Signs are counted likewise. A percentage is null where the mean size is within the margin. Agreement between methods doesn't show that they're right.", "quantities": [{"quantity": "the wurtzite phase's static permittivity along c", "methods_and_checks": ["DFT, for one domain at 0 K, from structures that the learned potential PET-MAD proposed. Each functional has its own relaxations. Against measurements, the static permittivity of stress-free cells in r²SCAN+rVV10 had errors of −35 to +15% (9 values) in AlN and its alloys."], "members": [{"member": "Sc", "r²SCAN+rVV10": 12.93, "r²SCAN": 12.89, "PBEsol": 13.91, "LDA": 13.76, "HSE06": 12.78}, {"member": "Y", "r²SCAN+rVV10": 13.79, "r²SCAN": 13.89, "PBEsol": 14.58, "LDA": 14.22, "HSE06": 13.82}, {"member": "Gd", "r²SCAN+rVV10": 13.77, "r²SCAN": 13.88, "PBEsol": 14.49, "LDA": 14.16, "HSE06": 13.84}, {"member": "La", "r²SCAN+rVV10": 17.79, "r²SCAN": 18.02, "PBEsol": 18.71, "LDA": 18.4, "HSE06": 17.49}, {"member": "Lu", "r²SCAN+rVV10": 12.13, "r²SCAN": 12.15, "PBEsol": 12.89, "LDA": 12.62, "HSE06": 12.22}, {"member": "In", "r²SCAN+rVV10": 10.43, "r²SCAN": 10.49, "PBEsol": 11.14, "LDA": 10.75, "HSE06": 10.23}, {"member": "Er", "r²SCAN+rVV10": 12.82, "r²SCAN": 12.87, "PBEsol": 13.58, "LDA": 13.28, "HSE06": 12.89}, {"member": "Ga", "r²SCAN+rVV10": 9.51, "r²SCAN": 9.55, "PBEsol": 10.13, "LDA": 9.81, "HSE06": 9.44}, {"member": "Nd", "r²SCAN+rVV10": 15.17, "r²SCAN": 15.35, "PBEsol": 15.88, "LDA": 15.44, "HSE06": 15.31}, {"member": "Dy", "r²SCAN+rVV10": 13.25, "r²SCAN": 13.33, "PBEsol": 14.01, "LDA": 13.67, "HSE06": 13.33}, {"member": "Yb", "r²SCAN+rVV10": 12.47, "r²SCAN": 12.5, "PBEsol": 13.19, "LDA": 12.93, "HSE06": 12.5}, {"member": "Sb", "note": "Its own record lists a doubt. In r²SCAN+rVV10, r²SCAN, PBEsol and LDA the wurtzite phase's gap is under 0.6 eV, where a functional's error in the gap can weigh heavily on the responses. The wurtzite phase's ions don't respond linearly to fields of ±1 MV/cm in r²SCAN+rVV10, so its linear values may hold only for much smaller ones.", "r²SCAN+rVV10": 28.16, "r²SCAN": 27.95, "PBEsol": 33.1, "LDA": 32.61, "HSE06": 24.36}, {"member": "Cr", "note": "No value in r²SCAN+rVV10. Its gap is under 0.3 eV, so no response was calculated. Its own record lists a doubt. In HSE06 the wurtzite cell would deform if it were wholly free, so its permittivity is only that of a held cell."}]}, {"quantity": "the wurtzite phase's e33, in C/m²", "methods_and_checks": ["DFT, for one domain at 0 K, from structures that the learned potential PET-MAD proposed. Each functional has its own relaxations. Against measurements, the constants e of stress-free cells in r²SCAN+rVV10 had errors of −13 to +24% (14 values) in AlN and its alloys."], "members": [{"member": "Sc", "r²SCAN+rVV10": 2.52, "r²SCAN": 2.41, "PBEsol": 2.69, "LDA": 2.85, "HSE06": 2.53}, {"member": "Y", "r²SCAN+rVV10": 2.1, "r²SCAN": 2.04, "PBEsol": 2.23, "LDA": 2.31, "HSE06": 2.13}, {"member": "Gd", "r²SCAN+rVV10": 1.81, "r²SCAN": 1.75, "PBEsol": 1.93, "LDA": 2.01, "HSE06": 1.82}, {"member": "La", "r²SCAN+rVV10": 1.15, "r²SCAN": 1.08, "PBEsol": 1.3, "LDA": 1.36, "HSE06": 1.12}, {"member": "Lu", "r²SCAN+rVV10": 2.16, "r²SCAN": 2.09, "PBEsol": 2.25, "LDA": 2.34, "HSE06": 2.17}, {"member": "In", "r²SCAN+rVV10": 1.31, "r²SCAN": 1.26, "PBEsol": 1.3, "LDA": 1.35, "HSE06": 1.28}, {"member": "Er", "r²SCAN+rVV10": 2.09, "r²SCAN": 2.02, "PBEsol": 2.19, "LDA": 2.26, "HSE06": 2.08}, {"member": "Ga", "r²SCAN+rVV10": 1.2, "r²SCAN": 1.15, "PBEsol": 1.23, "LDA": 1.29, "HSE06": 1.21}, {"member": "Nd", "r²SCAN+rVV10": 1.46, "r²SCAN": 1.4, "PBEsol": 1.63, "LDA": 1.68, "HSE06": 1.5}, {"member": "Dy", "r²SCAN+rVV10": 1.96, "r²SCAN": 1.89, "PBEsol": 2.07, "LDA": 2.15, "HSE06": 1.96}, {"member": "Yb", "r²SCAN+rVV10": 2.19, "r²SCAN": 2.12, "PBEsol": 2.27, "LDA": 2.37, "HSE06": 2.18}, {"member": "Sb", "note": "Its own record lists a doubt. In r²SCAN+rVV10, r²SCAN, PBEsol and LDA the wurtzite phase's gap is under 0.6 eV, where a functional's error in the gap can weigh heavily on the responses. The wurtzite phase's ions don't respond linearly to fields of ±1 MV/cm in r²SCAN+rVV10, so its linear values may hold only for much smaller ones.", "r²SCAN+rVV10": 0.88, "r²SCAN": 0.69, "PBEsol": 1.18, "LDA": 1.3, "HSE06": 0.64}, {"member": "Cr", "note": "No value in r²SCAN+rVV10. Its gap is under 0.3 eV, so no response was calculated."}], "agreement": {"margin": 0.015, "all methods": {"on_each_member's_sign": {"agree": 12, "disagree": 0}, "on_each_pair's_order": {"agree": 61, "disagree": 1, "too_close_to_tell": 4}}, "r²SCAN against r²SCAN+rVV10": {"on_each_member's_sign": {"agree": 12, "disagree": 0}, "on_each_pair's_order": {"agree": 65, "disagree": 0, "too_close_to_tell": 1}, "mean_difference": -0.0775, "mean_absolute_difference_as_percent_of_the_mean_size": 4.5, "mean_absolute_difference_in_changes_between_members_as_percent_of_their_mean_size": 5.6}, "PBEsol against r²SCAN+rVV10": {"on_each_member's_sign": {"agree": 12, "disagree": 0}, "on_each_pair's_order": {"agree": 63, "disagree": 1, "too_close_to_tell": 2}, "mean_difference": 0.12, "mean_absolute_difference_as_percent_of_the_mean_size": 7.0, "mean_absolute_difference_in_changes_between_members_as_percent_of_their_mean_size": 14.2}, "LDA against r²SCAN+rVV10": {"on_each_member's_sign": {"agree": 12, "disagree": 0}, "on_each_pair's_order": {"agree": 62, "disagree": 1, "too_close_to_tell": 3}, "mean_difference": 0.203, "mean_absolute_difference_as_percent_of_the_mean_size": 11.7, "mean_absolute_difference_in_changes_between_members_as_percent_of_their_mean_size": 17.3}, "HSE06 against r²SCAN+rVV10": {"on_each_member's_sign": {"agree": 12, "disagree": 0}, "on_each_pair's_order": {"agree": 64, "disagree": 0, "too_close_to_tell": 2}, "mean_difference": -0.0175, "mean_absolute_difference_as_percent_of_the_mean_size": 2.1, "mean_absolute_difference_in_changes_between_members_as_percent_of_their_mean_size": 10.1}}}, {"quantity": "the wurtzite phase's d33 with its plane clamped, in pm/V", "methods_and_checks": ["DFT, for one domain at 0 K, from structures that the learned potential PET-MAD proposed. Each functional has its own relaxations. Against measurements, the constants d of stress-free cells in r²SCAN+rVV10 had errors of −22 to +28% (9 values) in AlN and its alloys."], "members": [{"member": "Sc", "r²SCAN+rVV10": 12.06, "r²SCAN": 11.32, "PBEsol": 14.52, "LDA": 15.29, "HSE06": 12.17}, {"member": "Y", "r²SCAN+rVV10": 9.25, "r²SCAN": 9.01, "PBEsol": 10.75, "LDA": 10.6, "HSE06": 9.48}, {"member": "Gd", "r²SCAN+rVV10": 7.61, "r²SCAN": 7.37, "PBEsol": 8.79, "LDA": 8.71, "HSE06": 7.73}, {"member": "La", "r²SCAN+rVV10": 4.81, "r²SCAN": 4.61, "PBEsol": 5.76, "LDA": 5.74, "HSE06": 4.76}, {"member": "Lu", "r²SCAN+rVV10": 9.47, "r²SCAN": 9.11, "PBEsol": 10.79, "LDA": 10.79, "HSE06": 9.63}, {"member": "In", "r²SCAN+rVV10": 3.93, "r²SCAN": 3.79, "PBEsol": 4.14, "LDA": 4.08, "HSE06": 3.84}, {"member": "Er", "r²SCAN+rVV10": 9.02, "r²SCAN": 8.72, "PBEsol": 10.34, "LDA": 10.24, "HSE06": 9.11}, {"member": "Ga", "r²SCAN+rVV10": 2.99, "r²SCAN": 2.88, "PBEsol": 3.3, "LDA": 3.27, "HSE06": 3.05}, {"member": "Nd", "r²SCAN+rVV10": 6.11, "r²SCAN": 5.91, "PBEsol": 7.35, "LDA": 7.15, "HSE06": 6.41}, {"member": "Dy", "r²SCAN+rVV10": 8.33, "r²SCAN": 8.07, "PBEsol": 9.62, "LDA": 9.5, "HSE06": 8.46}, {"member": "Yb", "r²SCAN+rVV10": 9.62, "r²SCAN": 9.3, "PBEsol": 10.92, "LDA": 10.91, "HSE06": 9.71}, {"member": "Sb", "note": "Its own record lists a doubt. In r²SCAN+rVV10, r²SCAN, PBEsol and LDA the wurtzite phase's gap is under 0.6 eV, where a functional's error in the gap can weigh heavily on the responses. The wurtzite phase's ions don't respond linearly to fields of ±1 MV/cm in r²SCAN+rVV10, so its linear values may hold only for much smaller ones.", "r²SCAN+rVV10": 3.37, "r²SCAN": 2.68, "PBEsol": 4.77, "LDA": 4.97, "HSE06": 2.41}, {"member": "Cr", "note": "No value in r²SCAN+rVV10. Its gap is under 0.3 eV, so no response was calculated."}], "agreement": {"margin": 0.05, "all methods": {"on_each_member's_sign": {"agree": 12, "disagree": 0}, "on_each_pair's_order": {"agree": 63, "disagree": 2, "too_close_to_tell": 1}}, "r²SCAN against r²SCAN+rVV10": {"on_each_member's_sign": {"agree": 12, "disagree": 0}, "on_each_pair's_order": {"agree": 65, "disagree": 1}, "mean_difference": -0.317, "mean_absolute_difference_as_percent_of_the_mean_size": 4.4, "mean_absolute_difference_in_changes_between_members_as_percent_of_their_mean_size": 6.1}, "PBEsol against r²SCAN+rVV10": {"on_each_member's_sign": {"agree": 12, "disagree": 0}, "on_each_pair's_order": {"agree": 64, "disagree": 1, "too_close_to_tell": 1}, "mean_difference": 1.21, "mean_absolute_difference_as_percent_of_the_mean_size": 16.7, "mean_absolute_difference_in_changes_between_members_as_percent_of_their_mean_size": 17.5}, "LDA against r²SCAN+rVV10": {"on_each_member's_sign": {"agree": 12, "disagree": 0}, "on_each_pair's_order": {"agree": 65, "disagree": 1}, "mean_difference": 1.22, "mean_absolute_difference_as_percent_of_the_mean_size": 17.0, "mean_absolute_difference_in_changes_between_members_as_percent_of_their_mean_size": 22.4}, "HSE06 against r²SCAN+rVV10": {"on_each_member's_sign": {"agree": 12, "disagree": 0}, "on_each_pair's_order": {"agree": 65, "disagree": 1}, "mean_difference": 0.0158, "mean_absolute_difference_as_percent_of_the_mean_size": 2.8, "mean_absolute_difference_in_changes_between_members_as_percent_of_their_mean_size": 8.2}}}, {"quantity": "the wurtzite phase's thickness coupling kt², in %", "methods_and_checks": ["DFT, for one domain at 0 K, from structures that the learned potential PET-MAD proposed. Each functional has its own relaxations. Against measurements, the coupling of stress-free cells in r²SCAN+rVV10 had errors of −4 to +94% (7 values) in AlN and its alloys."], "members": [{"member": "Sc", "r²SCAN+rVV10": 21.0, "r²SCAN": 19.3, "PBEsol": 24.0, "LDA": 26.4, "HSE06": 21.4}, {"member": "Y", "r²SCAN+rVV10": 13.7, "r²SCAN": 13.0, "PBEsol": 15.7, "LDA": 16.3, "HSE06": 14.1}, {"member": "Gd", "r²SCAN+rVV10": 10.2, "r²SCAN": 9.5, "PBEsol": 11.7, "LDA": 12.2, "HSE06": 10.3}, {"member": "La", "r²SCAN+rVV10": 3.4, "r²SCAN": 3.0, "PBEsol": 4.3, "LDA": 4.6, "HSE06": 3.3}, {"member": "Lu", "r²SCAN+rVV10": 16.0, "r²SCAN": 15.0, "PBEsol": 17.5, "LDA": 18.5, "HSE06": 16.2}, {"member": "In", "r²SCAN+rVV10": 5.3, "r²SCAN": 4.9, "PBEsol": 5.2, "LDA": 5.5, "HSE06": 5.2}, {"member": "Er", "r²SCAN+rVV10": 14.2, "r²SCAN": 13.4, "PBEsol": 15.8, "LDA": 16.5, "HSE06": 14.2}, {"member": "Ga", "r²SCAN+rVV10": 4.1, "r²SCAN": 3.8, "PBEsol": 4.3, "LDA": 4.6, "HSE06": 4.2}, {"member": "Nd", "r²SCAN+rVV10": 6.2, "r²SCAN": 5.8, "PBEsol": 7.9, "LDA": 8.1, "HSE06": 6.6}, {"member": "Dy", "r²SCAN+rVV10": 12.2, "r²SCAN": 11.4, "PBEsol": 13.9, "LDA": 14.4, "HSE06": 12.3}, {"member": "Yb", "r²SCAN+rVV10": 16.0, "r²SCAN": 15.1, "PBEsol": 17.5, "LDA": 18.4, "HSE06": 16.0}, {"member": "Sb", "note": "Its own record lists a doubt. In r²SCAN+rVV10, r²SCAN, PBEsol and LDA the wurtzite phase's gap is under 0.6 eV, where a functional's error in the gap can weigh heavily on the responses. The wurtzite phase's ions don't respond linearly to fields of ±1 MV/cm in r²SCAN+rVV10, so its linear values may hold only for much smaller ones.", "r²SCAN+rVV10": 1.2, "r²SCAN": 0.7, "PBEsol": 1.9, "LDA": 2.2, "HSE06": 0.7}, {"member": "Cr", "note": "No value in r²SCAN+rVV10. Its gap is under 0.3 eV, so no response was calculated."}], "agreement": {"margin": 0.15, "all methods": {"on_each_member's_sign": {"agree": 12, "disagree": 0}, "on_each_pair's_order": {"agree": 63, "disagree": 0, "too_close_to_tell": 3}}, "r²SCAN against r²SCAN+rVV10": {"on_each_member's_sign": {"agree": 12, "disagree": 0}, "on_each_pair's_order": {"agree": 65, "disagree": 0, "too_close_to_tell": 1}, "mean_difference": -0.717, "mean_absolute_difference_as_percent_of_the_mean_size": 7.0, "mean_absolute_difference_in_changes_between_members_as_percent_of_their_mean_size": 5.6}, "PBEsol against r²SCAN+rVV10": {"on_each_member's_sign": {"agree": 12, "disagree": 0}, "on_each_pair's_order": {"agree": 63, "disagree": 0, "too_close_to_tell": 3}, "mean_difference": 1.35, "mean_absolute_difference_as_percent_of_the_mean_size": 13.3, "mean_absolute_difference_in_changes_between_members_as_percent_of_their_mean_size": 12.7}, "LDA against r²SCAN+rVV10": {"on_each_member's_sign": {"agree": 12, "disagree": 0}, "on_each_pair's_order": {"agree": 64, "disagree": 0, "too_close_to_tell": 2}, "mean_difference": 2.02, "mean_absolute_difference_as_percent_of_the_mean_size": 19.6, "mean_absolute_difference_in_changes_between_members_as_percent_of_their_mean_size": 19.4}, "HSE06 against r²SCAN+rVV10": {"on_each_member's_sign": {"agree": 12, "disagree": 0}, "on_each_pair's_order": {"agree": 64, "disagree": 0, "too_close_to_tell": 2}, "mean_difference": 0.0833, "mean_absolute_difference_as_percent_of_the_mean_size": 1.9, "mean_absolute_difference_in_changes_between_members_as_percent_of_their_mean_size": 4.0}}}, {"quantity": "the wurtzite phase's C33, in GPa", "methods_and_checks": ["DFT, for one domain at 0 K, from structures that the learned potential PET-MAD proposed. Each functional has its own relaxations. Against measurements, the stiffness of stress-free cells in r²SCAN+rVV10 had errors of −16 to +14% (19 values) in AlN and its alloys."], "members": [{"member": "Sc", "r²SCAN+rVV10": 209.0, "r²SCAN": 213.0, "PBEsol": 185.0, "LDA": 187.0, "HSE06": 208.0}, {"member": "Y", "r²SCAN+rVV10": 227.0, "r²SCAN": 227.0, "PBEsol": 208.0, "LDA": 218.0, "HSE06": 224.0}, {"member": "Gd", "r²SCAN+rVV10": 238.0, "r²SCAN": 237.0, "PBEsol": 220.0, "LDA": 230.0, "HSE06": 235.0}, {"member": "La", "r²SCAN+rVV10": 239.0, "r²SCAN": 234.0, "PBEsol": 225.0, "LDA": 238.0, "HSE06": 235.0}, {"member": "Lu", "r²SCAN+rVV10": 228.0, "r²SCAN": 229.0, "PBEsol": 209.0, "LDA": 217.0, "HSE06": 225.0}, {"member": "In", "r²SCAN+rVV10": 333.0, "r²SCAN": 331.0, "PBEsol": 315.0, "LDA": 332.0, "HSE06": 335.0}, {"member": "Er", "r²SCAN+rVV10": 231.0, "r²SCAN": 231.0, "PBEsol": 211.0, "LDA": 221.0, "HSE06": 228.0}, {"member": "Ga", "r²SCAN+rVV10": 400.0, "r²SCAN": 398.0, "PBEsol": 373.0, "LDA": 394.0, "HSE06": 397.0}, {"member": "Nd", "r²SCAN+rVV10": 239.0, "r²SCAN": 237.0, "PBEsol": 222.0, "LDA": 234.0, "HSE06": 234.0}, {"member": "Dy", "r²SCAN+rVV10": 235.0, "r²SCAN": 235.0, "PBEsol": 216.0, "LDA": 226.0, "HSE06": 231.0}, {"member": "Yb", "r²SCAN+rVV10": 227.0, "r²SCAN": 228.0, "PBEsol": 208.0, "LDA": 217.0, "HSE06": 224.0}, {"member": "Sb", "note": "Its own record lists a doubt. In r²SCAN+rVV10, r²SCAN, PBEsol and LDA the wurtzite phase's gap is under 0.6 eV, where a functional's error in the gap can weigh heavily on the responses. The wurtzite phase's ions don't respond linearly to fields of ±1 MV/cm in r²SCAN+rVV10, so its linear values may hold only for much smaller ones.", "r²SCAN+rVV10": 263.0, "r²SCAN": 258.0, "PBEsol": 247.0, "LDA": 261.0, "HSE06": 265.0}, {"member": "Cr", "note": "No value in r²SCAN+rVV10. Its gap is under 0.3 eV, so no response was calculated."}], "agreement": {"margin": 1.5, "all methods": {"on_each_member's_sign": {"agree": 12, "disagree": 0}, "on_each_pair's_order": {"agree": 59, "disagree": 2, "too_close_to_tell": 5}}, "r²SCAN against r²SCAN+rVV10": {"on_each_member's_sign": {"agree": 12, "disagree": 0}, "on_each_pair's_order": {"agree": 59, "disagree": 0, "too_close_to_tell": 7}, "mean_difference": -0.917, "mean_absolute_difference_as_percent_of_the_mean_size": 0.7, "mean_absolute_difference_in_changes_between_members_as_percent_of_their_mean_size": 5.6}, "PBEsol against r²SCAN+rVV10": {"on_each_member's_sign": {"agree": 12, "disagree": 0}, "on_each_pair's_order": {"agree": 60, "disagree": 0, "too_close_to_tell": 6}, "mean_difference": -19.2, "mean_absolute_difference_as_percent_of_the_mean_size": 7.5, "mean_absolute_difference_in_changes_between_members_as_percent_of_their_mean_size": 7.2}, "LDA against r²SCAN+rVV10": {"on_each_member's_sign": {"agree": 12, "disagree": 0}, "on_each_pair's_order": {"agree": 60, "disagree": 0, "too_close_to_tell": 6}, "mean_difference": -7.83, "mean_absolute_difference_as_percent_of_the_mean_size": 3.1, "mean_absolute_difference_in_changes_between_members_as_percent_of_their_mean_size": 12.2}, "HSE06 against r²SCAN+rVV10": {"on_each_member's_sign": {"agree": 12, "disagree": 0}, "on_each_pair's_order": {"agree": 60, "disagree": 0, "too_close_to_tell": 6}, "mean_difference": -2.33, "mean_absolute_difference_as_percent_of_the_mean_size": 1.2, "mean_absolute_difference_in_changes_between_members_as_percent_of_their_mean_size": 4.5}}}]}